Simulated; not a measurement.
{"formula": "In4As3P", "space_group": "P-43m", "property": "point defect", "of": {"defect": "P vacancy"}, "method": {"name": "HSE06 supercell at one k-point, with the atoms relaxed from where r²SCAN+rVV10 left them after a search in PBEsol, and corrected for its size, with r²SCAN+rVV10's changes of energy in a larger supercell of 96 atoms", "program": "VASP 6.6.1, with our DFT code for the band gap and the permittivities, our DFT code for the step to the valence-band top, and pydefect 0.10.1 for the correction", "known_error": "Seven anion vacancies' levels were 0.5 eV from measured ones on average; those tests had no larger supercell and no relaxation in the hybrid. Any check of this hybrid's levels against measurement, here or in the notes, used r²SCAN's step from the supercell's highest filled level to the valence-band top. None was repeated with the hybrid's own step, which is used here. That step is calculated in our DFT code, and is taken to be the same in VASP."}, "notes": ["Charges from +3 to −3 were calculated, in a supercell of 48 atoms whose images lie 10.4 Å apart. There, at one mean-value k-point, away from Γ, VASP relaxed 19 defect structures with PBEsol, and then, with r²SCAN+rVV10, the best at each charge that the defect held. A relaxation stops, often at its first step in the second functional, once it is predicted to gain under 4 meV more in the first or 8 meV in the second, and that gain is counted. One that runs out of steps may have up to 50 meV left. The size correction (after Kumagai and Oba) uses a static permittivity of 13.9, from our DFT code's perturbation theory with r²SCAN. That functional gives this crystal a direct gap of only 0.37 eV, so the permittivity is a rough one, from a coarse k-mesh that avoids the points of high symmetry.", "A shallow level's depth isn't the hybrid's own, since the model takes its mass and permittivity from the study in r²SCAN."], "caution": "Some of these results are doubtful; see the notes after them.", "values": {"host_band_gap_eV": 0.65, "stable_charges": [3, 1, 0], "transition_levels": [{"charges": "+3/+1", "above_valence_band_eV": 0.17, "below_conduction_band_eV": 0.49}, {"charges": "+1/0", "above_valence_band_eV": 0.65, "below_conduction_band_eV": 0.0, "kind": "shallow donor"}]}, "structure": {"cell": {"a": 6.032}, "sites": [["In", "4e", 0.246, 0.246, 0.246], ["As", "3c", 0, 0.5, 0.5], ["P", "1a", 0, 0, 0]], "relaxed_in": "r²SCAN+rVV10", "starting_structure": "an ordered model of a disordered alloy, made by putting other elements into a structure from the Materials Project or the Crystallography Open Database and relaxing it with the learned potential PET-OMat"}, "ground_state": {"method": "r²SCAN+rVV10", "program": "our DFT code", "energy_above_hull_meV_per_atom": 3, "magnetic_order": "none"}, "notes_on_the_results": {"notes": ["VASP then relaxed the perfect cell and eight of the defect's structures in HSE06, on the same lattice but without dispersion forces. The perfect cell's atoms hardly moved. The valence-band top is the perfect cell's highest level, moved by HSE06's own step from its k-point to the true top, and the gap of 0.7 eV is HSE06's by our DFT code. The step from the perfect cell's highest filled level to the valence-band top is 0.62 eV, by two HSE06 runs in our DFT code on r²SCAN+rVV10's structures: the perfect supercell at its one k-point, and the crystal's own cell on a k-mesh. Having only one k-point shifts that level, usually downwards through the exact exchange, and counting the step from it cancels that error.", "With r²SCAN+rVV10, VASP also relaxed the states that are stable or nearly so in a larger supercell, of 96 atoms whose images lie 14.8 Å apart, and corrected them likewise. That changed their energies by −0.04 eV at +3, −0.10 eV at +2, −0.10 eV at +1, −0.12 eV at 0 and −0.05 eV at −1. HSE06 wasn't run in that cell, and its energies at those charges are given the same changes.", "As the Fermi level rises through the gap, the defect's charge goes from +3 to +1, then 0. (+3/+1) lies 0.17 eV above the valence-band top and 0.49 eV below the conduction-band bottom. It takes more than one electron at once (negative U), and there the charge +2 lies 0.26 eV higher. (+1/0) is shallow: no deeper state of its electron was found, and a hydrogen-like model with a calculated band mass of 0.056 free-electron masses binds it by under 0.01 eV. No negative state was found to be stable in the gap (though the crossing (+1/−1) lies only 0.13 eV inside the conduction band).", "Counting from the valence-band top, the study from r²SCAN+rVV10's energies, in the same gap, has (+1/−1) at 0.64 eV.", "At a charge of +3, its 4 nearest In (at first 2.57 Å away) move about 0.7 Å outwards. At a charge of +1, its 4 nearest In (at first 2.57 Å away) move by up to 0.6 Å outwards and 0.4 Å inwards.", "At a charge of −1 it can rearrange, but the best such structure that was found misses being stable by 0.26 eV where it comes nearest: its 4 nearest In (at first 2.57 Å away) move about 0.35 Å inwards.", "The defect's own relaxation in HSE06 gained 0.01 eV at +3, 0.13 eV at +2, 0.01 eV at +1, 0.02 eV at 0, 0.00 eV at −1, 0.01 eV at −2 and 0.01 eV at −3.", "The following capture's numbers are only for information, and aren't settled, since one of its two states isn't counted as stable. At a charge of +2 the defect can capture a hole from the valence-band top, which frees 0.43 eV. The atoms then move, by 8.9 amu^½ Å in mass-weighted distance, and give 0.72 eV to phonons, which is more than that, so it gives off no light. Of that relaxation, 0.03 eV is the correction for the cell's size, mostly for the ions' polarisation beyond it. The motion and its forces are only those within the cell. By the forces that set off that motion, the phonons' mean energy is 12 meV, and so the Huang–Rhys factor is 62. The two states' parabolas cross 0.03 eV up, which is the classical barrier to capture without light. Any error in HSE06's gap passes into these energies. This capture is at the level (+3/+2), 0.43 eV above the valence-band top and 0.22 eV below the conduction-band bottom. That isn't among the levels above, since the state at a charge of +2 misses being stable by 0.26 eV where it comes nearest. In that state, with one unpaired electron and 45% of the atoms' spin on one In, its 4 nearest In (at first 2.57 Å away) move by up to 0.6 Å outwards and 0.1 Å inwards.", "That near the valence-band top, and at so high a charge, (+3/+1) may not lie in the gap at all, given the error of the correction for the cell's size.", "With so narrow a gap in r²SCAN the bands are far from parabolic, so the band mass is rough, and so is a shallow level's depth.", "Another form of this crystal is 1 meV per atom lower, so this one may be unstable to a distortion that this supercell can't hold.", "The remaining notes are on the crystal's structure and ground state.", "In r²SCAN+rVV10, a gap as narrow as this crystal's is often half the real one, or less."]}, "run_times": {"this_property": ["Our DFT code, r²SCAN single point, 2 runs (8 atoms): 6 s (54 k-points) and 9 s (256 k-points) on 4 vCPUs (AMD EPYC).", "Our DFT code, r²SCAN single point with band energies, 4 runs (8 atoms, 5×5×5 k-mesh): from 6 s (bands at 2 k-points) to 11 s (bands at 4 k-points) on 4 vCPUs (AMD EPYC), summing to 37 s.", "Our DFT code, HSE06 single point with band energies (8 atoms, 5×5×5 k-mesh, bands at 2 k-points): 53 s on 16 vCPUs (AMD EPYC).", "Our DFT code, r²SCAN DFPT permittivity and Born charges with their ground state (8 atoms, 54 k-points): 2.2 min on 4 vCPUs (AMD EPYC).", "Our DFT code, r²SCAN DFPT Γ-point phonons with their ground state (8 atoms, 54 k-points): 11 min on 4 vCPUs (AMD EPYC).", "pydefect, finite-size charge corrections, 38 runs: 1 to 2 s each on 4 vCPUs (AMD EPYC), summing to 73 s.", "Our DFT code, HSE06 single point of the perfect supercell for the step to the valence-band top (48 atoms, 1 k-point): 12 s on 16 vCPUs (Intel Xeon).", "Our DFT code, HSE06 single point with band edges for the step to the valence-band top (8 atoms, 64 k-points): 10 s on 16 vCPUs (Intel Xeon).", "Its runs, timed or not, include those on the perfect crystal, and the semilocal search for the defect's structures."]}}